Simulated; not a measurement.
{"series": "Si2Cl6* → SiCl2SiCl3* + Cl* on CoSi₂(111)", "what_changes": "the layer that covers the face", "about": "These values are gathered from the members' own records, and the series may have further members that aren't given here. A pair of members is compared in the methods that have both. The methods disagree on it if two put it in opposite orders, each by more than any stated margin, and it's otherwise too close to tell if one is within that margin. Signs are counted likewise. A percentage is null where the mean size is within the margin. Agreement between methods doesn't show that they're right.", "quantities": [{"quantity": "the top above the free molecule, in eV", "methods_and_checks": ["Plane-wave PAW DFT. rev-vdW-DF2 made the structures and vibrations, from starts that learned potentials proposed, and r²SCAN+rVV10, optB88-vdW and RPBE are single points on those structures. optB88-vdW is close kin to rev-vdW-DF2, so their agreement shows little. RPBE has no dispersion, so it binds large fragments too weakly, to the slab and to each other. A star marks what is adsorbed. Energies are electronic, with no zero-point energy unless they say so. PET-MAD ran with D3 dispersion. A covered cell keeps its whole layer, and no barrier to getting through that is counted. Against 15 barriers of small molecules on Ru, Rh, Ir and NiAl, derived from measurements (three are those of functionals that match molecular beams, one of them RPBE), the mean absolute error was 0.41 eV (46% of the mean size) in rev-vdW-DF2, 0.50 (55%) in r²SCAN+rVV10, 0.35 (39%) in optB88-vdW and 0.16 (18%) in RPBE. On average rev-vdW-DF2 put the 7 from the gas 0.56 eV (77%) too low, the 5 splittings on the surface 0.29 eV (31%) too low and the 3 recombinations 0.28 eV (22%) too high. In rev-vdW-DF2, 29 differences between them of over 0.2 eV (0.87 on average) were 58% off, and 86% had the right sign. So rev-vdW-DF2 missed our pass mark (0.2 eV and 25%, with differences under 50% off and 85% right in sign). RPBE met it. Trends between faces are barely tested. No measured case had a halogen, a precursor or a large ligand, or was on Mo or a silicide. That check is of clean faces. Among spectators only two values were checked, water's binding among O on Ru and CO's barrier to burning among O on Rh (with 0.44 of a layer, against the measured 0.5), and the mean absolute error was 0.18 eV (20% of the mean size) in rev-vdW-DF2, 0.33 (37%) in r²SCAN+rVV10, 0.18 (21%) in optB88-vdW and 0.27 (30%) in RPBE. These are too few for a pass."], "members": [{"member": "none", "rev-vdW-DF2": 0.36, "r²SCAN+rVV10": 0.32, "optB88-vdW": 0.28, "RPBE": 1.71}, {"member": "iPr-dad*, 1 in the cell, or 0.7 a nm² (iPr-dad is 1,4-diisopropyl-1,4-diazabutadiene, C8H16N2)", "rev-vdW-DF2": 0.19, "r²SCAN+rVV10": 0.33, "optB88-vdW": -0.02, "RPBE": 1.9}, {"member": "iPr-amd*, 2 in the cell, or 1.3 a nm² (iPr-amd is N,N'-diisopropylacetamidinate, C8H17N2)", "rev-vdW-DF2": 0.09, "r²SCAN+rVV10": 0.07, "optB88-vdW": -0.14, "RPBE": 2.15}, {"member": "PF3*, 2 in the cell, or 1.8 a nm²", "rev-vdW-DF2": 0.5, "r²SCAN+rVV10": 0.56, "optB88-vdW": 0.34, "RPBE": 1.78}, {"member": "Co*, 3 in the cell, or 2.7 a nm²", "note": "The saddle's mode hardly changes the reacting Si–Cl distance, so it's mainly another motion, such as a turn, a slide or an approach to the slab. Its own record lists doubts.", "rev-vdW-DF2": -1.05, "r²SCAN+rVV10": -0.78, "optB88-vdW": -1.09, "RPBE": 0.5}, {"member": "CO*, 4 in the cell, or 3.6 a nm²", "rev-vdW-DF2": 0.65, "r²SCAN+rVV10": 0.78, "optB88-vdW": 0.46, "RPBE": 2.07}, {"member": "Co*, 6 in the cell, or 5.4 a nm²", "note": "The saddle's mode hardly changes the reacting Cl–Si distance, so it's mainly another motion, such as a turn, a slide or an approach to the slab. Its own record lists doubts.", "rev-vdW-DF2": -1.11, "r²SCAN+rVV10": -1.02, "optB88-vdW": -1.13, "RPBE": 0.57}, {"member": "Cl*, 9 in the cell, or 8.1 a nm²", "note": "The saddle's mode hardly changes the reacting Si–Cl distance, so it's mainly another motion, such as a turn, a slide or an approach to the slab. Its own record lists doubts. ", "rev-vdW-DF2": 3.41, "r²SCAN+rVV10": 3.83, "optB88-vdW": 3.2, "RPBE": 5.64}, {"member": "Si*, 18 in the cell, or 16.1 a nm²", "rev-vdW-DF2": 0.26, "r²SCAN+rVV10": 0.37, "optB88-vdW": 0.13, "RPBE": 1.61}], "agreement": {"margin": 0.05, "all methods but RPBE": {"on_each_member's_sign": {"agree": 7, "disagree": 1, "too_close_to_tell": 1}, "on_each_pair's_order": {"agree": 32, "disagree": 0, "too_close_to_tell": 4}}, "all methods": {"on_each_member's_sign": {"agree": 5, "disagree": 3, "too_close_to_tell": 1}, "on_each_pair's_order": {"agree": 26, "disagree": 9, "too_close_to_tell": 1}}, "r²SCAN+rVV10 against rev-vdW-DF2": {"on_each_member's_sign": {"agree": 9, "disagree": 0}, "on_each_pair's_order": {"agree": 33, "disagree": 0, "too_close_to_tell": 3}, "mean_difference": 0.129, "mean_absolute_difference_as_percent_of_the_mean_size": 16.8, "mean_absolute_difference_in_changes_between_members_as_percent_of_their_mean_size": 12.0}, "optB88-vdW against rev-vdW-DF2": {"on_each_member's_sign": {"agree": 7, "disagree": 1, "too_close_to_tell": 1}, "on_each_pair's_order": {"agree": 35, "disagree": 0, "too_close_to_tell": 1}, "mean_difference": -0.141, "mean_absolute_difference_as_percent_of_the_mean_size": 16.7, "mean_absolute_difference_in_changes_between_members_as_percent_of_their_mean_size": 6.9}, "RPBE against rev-vdW-DF2": {"on_each_member's_sign": {"agree": 7, "disagree": 2}, "on_each_pair's_order": {"agree": 27, "disagree": 9}, "mean_difference": 1.63, "mean_absolute_difference_as_percent_of_the_mean_size": 192.0, "mean_absolute_difference_in_changes_between_members_as_percent_of_their_mean_size": 28.6}}}]}